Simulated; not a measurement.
{"formula": "Ba3SrMg4F16", "space_group": "Cm", "property": "Seebeck coefficient against doping and temperature", "of": {"carriers": "electrons"}, "method": {"name": "Boltzmann equation at a constant relaxation time, on HSE06's bands with spin–orbit coupling, as our own script fitted them to its levels and r²SCAN's", "program": "The DFT code and BoltzTraP2 26.3.1", "known_error": "In our only tests with gaps over 1 eV in r²SCAN, on three oxides and TiCoSb, whose gaps reach 2.2 eV, it fell short of all 14 measured coefficients, typically by a third. Our checks add no k-points between the lines that a note describes, so a value can occasionally be off by several times what they show, above all where many bands cross near an edge, as in a supercell."}, "notes": ["Each mass is that of one parabolic band with as many electrons and the same conductivity or Seebeck coefficient.", "The values without an axis are for grains of all orientations side by side. In so low a symmetry the axes are the conductivity's principal ones, which are found anew at each doping and temperature.", "While one sign of carrier conducts, the coefficient depends on how the relaxation time changes with energy, and not on its length. The second set of values has scattering in proportion to the density of states, which in doped crystals missed measurements by more, nearly always falling short, and sometimes had the wrong sign.", "The highest power factor is sought among the dopings of 10¹⁷ to 10²¹ per cm³ that give the coefficient the carriers' own sign, and leave the Fermi level within 0.5 eV of the gap.", "Doping only moves the Fermi level in the static crystal's bands, which is crude at 10²¹ per cm³. Phonon drag and polarons are left out, and whether the crystal can be so doped or so heated isn't calculated.", "The remaining notes are on the crystal's structure and ground state.", "The gap of a halide in r²SCAN is typically 25 to 35% too narrow, by our tests."], "caution": "Some of these results are doubtful; see the notes after them.", "structure": {"cell": {"a": 18.437, "b": 4.078, "c": 11.54, "beta": 128.23}, "sites": [["Ba", "2a", 0, 0, 0], ["Ba", "2a", 0.0045, 0, 0.5017], ["Ba", "2a", 0.2978, 0, 0.0508], ["Sr", "2a", 0.3107, 0, 0.5657], ["Mg", "2a", 0.5651, 0, 0.7959], ["Mg", "2a", 0.5645, 0, 0.2948], ["Mg", "2a", 0.7357, 0, 0.2246], ["Mg", "2a", 0.7368, 0, 0.7118], ["F", "2a", 0.0662, 0, 0.2939], ["F", "2a", 0.0724, 0, 0.7984], ["F", "2a", 0.2303, 0, 0.212], ["F", "2a", 0.2334, 0, 0.6995], ["F", "2a", 0.4524, 0, 0.5863], ["F", "2a", 0.4513, 0, 0.0855], ["F", "2a", 0.4791, 0, 0.8396], ["F", "2a", 0.482, 0, 0.3459], ["F", "2a", 0.6193, 0, 0.1908], ["F", "2a", 0.6258, 0, 0.6991], ["F", "2a", 0.6745, 0, 0.0031], ["F", "2a", 0.676, 0, 0.4977], ["F", "2a", 0.8095, 0, 0.4383], ["F", "2a", 0.8153, 0, 0.9257], ["F", "2a", 0.846, 0, 0.2355], ["F", "2a", 0.8474, 0, 0.7217]], "relaxed_in": "r²SCAN", "starting_structure": "a calculated one from the Materials Project"}, "values": {"net_doping_per_cm3": [1e+18, 1e+19, 1e+20, 1e+21], "seebeck_coefficient_microvolt_per_K": {"300 K": [-414, -223, -73, null], "600 K": [-504, -308, -131, null], "900 K": [-557, -360, -174, null]}, "seebeck_coefficient_with_scattering_by_density_of_states_microvolt_per_K": {"300 K": [-370, -182, -48, null], "600 K": [-457, -263, -93, null], "900 K": [-508, -311, -130, null]}, "seebeck_coefficient_by_axis_microvolt_per_K": {"best conducting": {"300 K": [-415, -223, -73, null], "600 K": [-505, -309, -131, null], "900 K": [-558, -361, -176, null]}, "second": {"300 K": [-414, -223, -73, null], "600 K": [-504, -308, -131, null], "900 K": [-556, -359, -173, null]}, "third": {"300 K": [-414, -223, -73, null], "600 K": [-504, -308, -131, null], "900 K": [-557, -360, -174, null]}}, "conductivity_over_relaxation_time_1e18_per_ohm_m_s": {"300 K": [0.051, 0.51, 5.0, null], "600 K": [0.05, 0.5, 4.8, null], "900 K": [0.049, 0.48, 4.7, null]}, "conductivity_over_relaxation_time_by_axis_1e18_per_ohm_m_s": {"best conducting": {"300 K": [0.056, 0.56, 5.5, null], "600 K": [0.055, 0.55, 5.3, null], "900 K": [0.053, 0.53, 5.2, null]}, "second": {"300 K": [0.051, 0.5, 4.9, null], "600 K": [0.049, 0.49, 4.8, null], "900 K": [0.048, 0.48, 4.6, null]}, "third": {"300 K": [0.048, 0.47, 4.6, null], "600 K": [0.046, 0.46, 4.5, null], "900 K": [0.045, 0.45, 4.3, null]}}, "fermi_level_above_the_conduction_band_bottom_eV": {"300 K": [-0.06, 0.01, 0.14, null], "600 K": [-0.17, -0.05, 0.12, null], "900 K": [-0.31, -0.13, 0.09, null]}, "conductivity_mass_in_electron_masses": {"300 K": [0.55, 0.55, 0.57, null], "600 K": [0.56, 0.56, 0.58, null], "900 K": [0.58, 0.58, 0.6, null]}, "seebeck_mass_in_electron_masses": {"300 K": [0.54, 0.54, 0.54, null], "600 K": [0.54, 0.54, 0.55, null], "900 K": [0.55, 0.55, 0.55, null]}, "highest_power_factor_over_relaxation_time_1e10_W_per_m_K2_s": {"300 K": 3.1, "600 K": 8.4, "900 K": 15}, "doping_at_that_power_factor_per_cm3": {"300 K": 4e+19, "600 K": 9e+19, "900 K": 2e+20}, "seebeck_coefficient_at_that_power_factor_microvolt_per_K": {"300 K": -131, "600 K": -136, "900 K": -137}, "gap_of_these_bands_eV": 9.12}, "ground_state": {"method": "r²SCAN", "program": "dft", "energy_above_hull_meV_per_atom": 14, "magnetic_order": "none"}, "notes_on_the_results": {"notes": ["The bands are r²SCAN's, corrected by a fit to HSE06's own levels at 37 k-points. Near the edges the fit misses a point that is left out of it by about 1 meV, on average.", "The bands have a gap of 9.12 eV, against a gap of 7.80 eV in r²SCAN with spin–orbit coupling.", "Within 0.3 eV of their bottom, the conduction bands have minima at Γ (one valley).", "The sums count the calculated bands' states within 1.2 eV of the band edges, with BoltzTraP2's limit on the Fermi function's argument (fd._FD_XMAX) set to 60. For the second set, our script finds the mean squared velocity at each energy in bins of 0.005 meV, on up to eight randomly shifted k-meshes.", "BoltzTraP2 interpolated the bands from 422 k-points that symmetry leaves distinct, and misses further points near the edges by about 1 meV. The crystal's lattice planes lie up to 9.1 Å apart, so each k-point near a band edge was put on a line of 12 across the zone, at right angles to those planes. As a check, the sums were repeated with lines of half as many, and with a Fourier series that is smoother from one line to the next, each time with other random shifts. That changes the given tables of Seebeck coefficients and conductivities by 1% or less, with a coefficient's size taken as at least 86 μV/K and at most 500.", "A null Seebeck coefficient at one doping is where the Fermi level would lie over 0.5 eV beyond the gap, which wasn't calculated."]}, "run_times": {"this_property": ["r²SCAN+SOC single point with band energies, 6 runs (24 atoms, 24 k-points): from 15 s (bands at 7 k-points) to 2.2 min (bands at 44 k-points) on 16 vCPUs, summing to 6.0 min.", "Gaussian-process model of a hybrid's correction to the bands, 3 runs: 1 to 2 s each on 4 vCPUs (AMD EPYC), summing to 4 s.", "HSE06+SOC single point with band energies, 4 runs (24 atoms, 16 k-points, light settings): from 92 s (bands at 9 k-points) to 3.4 min (bands at 6 k-points) on 32 vCPUs, summing to 9.8 min.", "r²SCAN+SOC single point with band energies, 4 runs (24 atoms, 24 k-points, bands at 77 k-points): 3.8 to 4.4 min each on 16 vCPUs (Intel Xeon), summing to 17 min.", "BoltzTraP2, band interpolation and Boltzmann transport, 3 runs (24 atoms, 58 bands): from 55 s to 99 s (both of those: 422 irreducible k-points) on 4 vCPUs (AMD EPYC), summing to 3.6 min.", "BoltzTraP2, band interpolation and search for valleys (24 atoms, 58 bands, 120 irreducible k-points): 6 s on 4 vCPUs (AMD EPYC).", "Together these used 11 vCPU-hours."]}}